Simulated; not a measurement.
{"formula": "Ba2Ag4Au3In", "space_group": "P-4m2", "property": "relaxed structure and formation energy", "method": {"name": "r²SCAN", "program": "dft", "known_error": "On alloys and other crystals with few anions or none in our tests, it missed measured formation enthalpies by 0.05 eV per atom and volumes by 1.5% on average. Its competing phases and elements may have used any of our builds. Put on one zero, their energies agreed within 0.13 meV per atom in nine of ten, but about one magnetic run in fifty ended in another state."}, "notes": ["A learned potential took the relaxation's first steps, and DFT finished it. No distortion of lower symmetry was looked for, except any that an order of spins or orbitals brings, so the crystal may be unstable against one.", "The values with spin–orbit coupling rest on a further run, with no atom moved. All the others leave it out.", "The hull is built from a list of measured and predicted phases of these elements, in the same method. Most of those were relaxed by a learned potential and then loosely by DFT, which in a few left the potential's cell as it was.", "In our tests the cohesive energies of 22 transition metals missed by 0.4 eV per atom on average, and a compound carries its elements' errors in proportion.", "The states at the Fermi level are averaged over about 0.1 eV.", "A label such as Ag1 counts that element's sites, in the structure's order.", "The formation energy is relative to bcc Ba, fcc Ag, fcc Au and tetragonal In.", "Our list of phases has no other structure of this formula, so none was compared."], "values": {"formation_energy_eV_per_atom": -0.39, "energy_above_hull_meV_per_atom": 76, "cohesive_energy_eV_per_atom": 3.21, "band_gap_eV": 0.0, "states_at_fermi_level_per_eV_per_atom": 0.37, "unenhanced_sommerfeld_coefficient_mJ_per_K2_per_mol_of_atoms": 0.88, "density_g_per_cm3": 9.46, "volume_Å3_per_atom": 24.78, "magnetic_order": "none", "formation_energy_with_spin_orbit_eV_per_atom": -0.386, "band_gap_with_spin_orbit_eV": 0.0, "states_at_fermi_level_with_spin_orbit_per_eV_per_atom": 0.38, "dimensions_of_bonding": 3, "is_polar": false, "nearest_neighbours_Å": {"Ag–Au": 2.74, "Ag–In": 2.84, "Ba–Au": 3.39}, "neighbours": {"Ba": "6 Au (4 at 3.39 and 2 at 3.93 Å), 8 Ag (4 at 3.48 and 4 at 3.73 Å) and 2 In at 3.93 Å", "Ag1 and Ag2": "4 Au at 2.83 Å, 4 Ag at 3.15 Å and 4 Ba at 3.73 Å [distorted cuboctahedron]", "Ag3": "3 Au (1 at 2.74 and 2 at 2.84 Å), 2 In at 2.84 Å and 4 Ba at 3.48 Å", "Au1": "4 Ag at 2.84 Å, 4 In at 3.15 Å and 4 Ba at 3.93 Å", "Au2": "5 Ag (1 at 2.74 and 4 at 2.83 Å) and 4 Ba at 3.39 Å", "In": "4 Ag at 2.84 Å, 4 Au at 3.15 Å and 4 Ba at 3.93 Å"}, "lowest_mixture_of_other_formulas": [{"formula": "BaAu2", "space_group": "P6/mmm", "share_of_atoms": 0.45, "formation_energy_eV_per_atom": -0.816, "structure_is_from": "the Materials Project"}, {"formula": "Ag", "share_of_atoms": 0.4}, {"formula": "BaIn2", "space_group": "Imma", "share_of_atoms": 0.15, "formation_energy_eV_per_atom": -0.655, "structure_is_from": "the Materials Project"}], "energy_above_that_mixture_meV_per_atom": 76}, "structure": {"cell": {"a": 4.457, "c": 12.471}, "sites": [["Ba", "2g", 0, 0.5, 0.2403], ["Ag", "1a", 0, 0, 0], ["Ag", "1b", 0.5, 0.5, 0], ["Ag", "2g", 0, 0.5, 0.6405], ["Au", "1c", 0.5, 0.5, 0.5], ["Au", "2g", 0, 0.5, 0.8604], ["In", "1d", 0, 0, 0.5]], "relaxed_in": "r²SCAN", "before_relaxation": {"source": "a calculated one from the Alexandria database", "space_group": "P-4m2", "cell": {"a": 4.595, "c": 12.199}, "sites": [["Ba", "2g", 0, 0.5, 0.2421], ["Ag", "1a", 0, 0, 0], ["Ag", "1b", 0.5, 0.5, 0], ["Ag", "2g", 0, 0.5, 0.6373], ["Au", "1c", 0.5, 0.5, 0.5], ["Au", "2g", 0, 0.5, 0.8622], ["In", "1d", 0, 0, 0.5]]}}, "notes_on_the_results": {"notes": ["No lower state came from starting with parallel spins."]}, "run_times": {"relaxation_and_ground_state": ["The learned potential PET-MAD, first guess at the structure, which DFT may not use (10 atoms): 10 s on 4 vCPUs (Intel Xeon).", "r²SCAN single point, 5 runs (10 atoms): from 17 s (128 k-points, light settings) to 38 s (384 k-points) on 4 vCPUs (AMD EPYC), summing to 2.2 min.", "r²SCAN relaxation (10 atoms, 144 k-points, 7 steps): 32 s on 4 vCPUs (AMD EPYC).", "r²SCAN relaxation (10 atoms, 384 k-points, 5 steps): 25 s on 16 vCPUs (AMD EPYC).", "r²SCAN single point with band energies (10 atoms, 196 k-points, bands at 111 k-points): 16 s on 16 vCPUs (AMD EPYC).", "r²SCAN single point with density of states (10 atoms, 147 k-points, 1,176-point k-mesh for the density of states): 15 s on 16 vCPUs (AMD EPYC).", "r²SCAN+SOC single point with density of states (10 atoms, 147 k-points, 1,176-point k-mesh for the density of states): 68 s on 16 vCPUs (AMD EPYC).", "Together these used 45 vCPU-minutes."]}}